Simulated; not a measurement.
{"formula": "GaTaO4", "space_group": "C2/m", "property": "surface energy and band edges", "of": {"face": "(1 0 0)", "termination": "O, with Ga at 0.35 Å, O at 0.73 Å and O at 0.95 Å beneath it as cut"}, "method": {"name": "r²SCAN on a slab, with HSE06 for the band edges that are marked so", "program": "dft", "known_error": "In our tests on ten faces, ionisation energies were on average 0.4 eV off in HSE06 and 0.8 in r²SCAN, and up to 1.1 and 1.7 too low (MgO), and seven faces' affinities 0.3 and 0.4 eV off on average, and up to 0.9 and 1.2; the surface energy is untested."}, "notes": ["The cut breaks 8.0 Ga–O (1.89 Å) bonds per nm², for the two new faces together.", "The slab is bare and stoichiometric. A learned potential (PET-OMat) chose its cut and starting positions, from which r²SCAN relaxed it, with its middle held. A reconstruction may have been missed.", "The values leave out spin–orbit coupling.", "The remaining notes are on the crystal's structure and ground state.", "In a wide-gap oxide of Ti, V, Nb, Ta, Mo or W, the gap in r²SCAN is typically 0 to 15% below the measured edge of absorption, by our tests."], "caution": "Some of these results are doubtful; see the notes after them.", "structure": {"cell": {"a": 12.487, "b": 3.753, "c": 6.683, "beta": 106.94}, "sites": [["Ga", "4i", 0.0938, 0, 0.1951], ["Ta", "4i", 0.1911, 0, 0.769], ["O", "4i", 0.0647, 0, 0.8818], ["O", "4i", 0.1259, 0, 0.4925], ["O", "4i", 0.2722, 0, 0.1543], ["O", "4i", 0.3556, 0, 0.7932]], "relaxed_in": "r²SCAN", "starting_structure": "a calculated one from the Alexandria database", "slab": {"atoms": 36, "thickness_A": 17.9, "surface_cell": {"a": 3.75, "b": 6.68, "gamma": 90.0}}}, "values": {"surface_energy_J_per_m2": 0.8, "ionisation_energy_eV": 7.47, "electron_affinity_eV": 3.2, "ionisation_energy_hse06_eV": 8.26, "electron_affinity_hse06_eV": 2.84, "gap_at_face_eV": 4.27, "tensile_surface_stress_averaged_over_directions_N_per_m": 1.3, "outer_atoms_move_out_from_slab_middle_A": {"O": -0.07}}, "ground_state": {"method": "r²SCAN", "program": "dft", "energy_above_hull_meV_per_atom": 58, "magnetic_order": "none"}, "notes_on_the_results": {"notes": ["The surface stress isn't converged with thickness: a thinner slab gives 1.0 N/m.", "The remaining notes are on the crystal's structure and ground state.", "The crystal lies 58 meV per atom above another structure of this formula, one built by analogy with a form of InTaO₄, in space group P2/c."]}, "run_times": {"this_property": ["The learned potential PET-OMat, first guess at the structure, which DFT may not use (12 atoms): 13 s on 4 vCPUs (AMD EPYC).", "The learned potential PET-OMat, screening and relaxations of candidate slabs, 3 runs (at most 128 atoms): from 52 s (1 face) to 5.4 min (14 faces) on 16 vCPUs, summing to 9.3 min.", "r²SCAN relaxation in a fixed cell, 6 runs (cell with vacuum): from 8 s (24 atoms, 15 k-points, 5 steps) to 31 s (72 atoms, 9 k-points, 6 steps) on 16 vCPUs, summing to 1.9 min.", "r²SCAN single point, 6 runs (cell with vacuum): from 7 s (36 atoms, 18 k-points) to 21 s (72 atoms, 12 k-points) on 16 vCPUs (AMD EPYC), summing to 72 s.", "r²SCAN single point, 6 runs: from 10 s (12 atoms, 144 k-points) to 19 s (24 atoms, 18 k-points, cell with vacuum) on 4 vCPUs (AMD EPYC), summing to 76 s.", "r²SCAN single point with band energies, 3 runs (cell with vacuum): from 17 s (36 atoms, 18 k-points, bands at 26 k-points) to 41 s (72 atoms, 12 k-points, bands at 20 k-points) on 16 vCPUs (AMD EPYC), summing to 79 s.", "r²SCAN single point with band energies, 2 runs (12 atoms, bands at 1 k-point): 7 s (36 k-points) and 8 s (60 k-points) on 4 vCPUs (AMD EPYC).", "HSE06 single point with band energies (12 atoms, 36 k-points, bands at 4 k-points): 11 s on 16 vCPUs (AMD EPYC).", "HSE06 single point, 3 runs (cell with vacuum): from 16 s (24 atoms, 8 k-points) to 39 s (48 atoms, 4 k-points) on 16 vCPUs (AMD EPYC), summing to 75 s.", "Together these used 4.1 vCPU-hours.", "These runs were for 3 cuts of its faces together."]}}